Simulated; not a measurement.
{"formula": "Y2Ru3Ir", "space_group": "P6_3/mmc", "property": "surface energy and work function", "of": {"face": "(1 0 -1 1)", "terminations": ["Ir, with YRu at 0.38 Å beneath it as cut", "YRu, with Y at 0.68 Å beneath it as cut"]}, "method": {"name": "r²SCAN on a slab", "program": "dft", "known_error": "In our r²SCAN tests, work functions were 0.2 eV too low on average and up to 0.7 (37 faces of 16 crystals), and five elements' mean surface energies within 21% of measurement; compounds' are untested."}, "notes": ["The surface stress is rough: in our test on one face of a metal, it went from 0.8 to 1.9 N/m with the mesh and the thickness.", "The cut breaks 22.9 Y–Ru (3.07 Å), 9.5 Ru–Ir (2.73 Å), 9.5 Y–Ir (3.08 Å), 9.5 Y–Y (3.24 to 3.26 Å) and 7.6 Ru–Ru (2.68 Å) bonds per nm², for the two new faces together.", "The slab's two sides differ, so its energy and stress are their means, and any pair of numbers is in the order of the terminations.", "The slab is bare and stoichiometric. A learned potential (PET-OMat) chose its cut and starting positions, from which r²SCAN relaxed it, with its middle held. A reconstruction may have been missed, and no other thickness was tried.", "The values leave out spin–orbit coupling."], "caution": "The crystal's structure or ground state is in some doubt; see the notes after the results.", "values": {"mean_surface_energy_J_per_m2": 2.11, "work_function_eV": [3.57, 2.98], "mean_tensile_surface_stress_averaged_over_directions_N_per_m": 2.6, "outer_atoms_move_out_from_slab_middle_A": [{"Ir": -0.4}, {"Y": -0.11, "Ru": -0.27}]}, "structure": {"cell": {"a": 5.216, "c": 8.989}, "sites": [["Y", "4f", "1/3", "2/3", 0.0697], ["Ru", "6h", 0.829, 0.658, 0.25], ["Ir", "2a", 0, 0, 0]], "relaxed_in": "r²SCAN", "starting_structure": "a guess, made by putting other elements into another crystal's structure, and relaxing or resizing it with learned potentials", "slab": {"atoms": 36, "thickness_A": 12.1, "surface_cell": {"a": 5.22, "b": 10.39, "gamma": 75.5}}}, "ground_state": {"method": "r²SCAN", "program": "dft", "energy_above_hull_meV_per_atom": 0, "magnetic_order": "none"}, "notes_on_the_results": {"notes": ["Another cut of this face gives 2.09 J/m².", "The remaining notes are on the crystal's structure and ground state.", "Learned potentials relaxed some other structures of this formula and put them higher, and DFT didn't calculate them, so one may still be lower."]}, "run_times": {"this_property": ["The learned potential PET-OMat, first guess at the structure, which DFT may not use (12 atoms): 10 s on 4 vCPUs (AMD EPYC).", "The learned potential PET-OMat, screening and relaxations of candidate slabs, 3 runs (at most 112 atoms): from 44 s (1 face) to 3.0 min (12 faces) on 16 vCPUs (AMD EPYC), summing to 5.1 min.", "r²SCAN relaxation in a fixed cell, 5 runs (cell with vacuum): from 26 s (24 atoms, 49 k-points, 6 steps) to 3.3 min (72 atoms, 16 k-points, 6 steps) on 16 vCPUs (Intel Xeon), summing to 8.3 min.", "r²SCAN single point, 10 runs: from 13 s (12 atoms, 968 k-points) to 5.6 min (72 atoms, 36 k-points, cell with vacuum) on 16 vCPUs (Intel Xeon), summing to 17 min.", "Together these used 8.2 vCPU-hours.", "These runs were for 5 cuts of its faces together."]}}